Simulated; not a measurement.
{"formula": "CrGeRuO6", "space_group": "P4_2nm", "property": "magnetic ground state among collinear orders", "method": {"name": "r²SCAN+U (U = 1 eV on Cr)", "program": "dft", "known_error": "On oxides and halides with a U in our tests, it told rightly whether a magnet has a net moment or is an antiferromagnet in 158 of 184, missed measured ordered moments by 0.3 μB on average, and gave an order to 10 of 11 that really have none. Its competing phases and elements may have used any of our builds. Put on one zero, their energies agreed within 0.13 meV per atom in nine of ten, but about one magnetic run in fifty ended in another state."}, "notes": ["The moments are spins alone, and a site's is that within a sphere whose radius is about 0.4 of its atom's shortest bond. That holds only a third to three quarters of a 4d or 5d ion's spin.", "A label such as O1 counts that element's sites, in the structure's order."], "caution": "Some of these results are doubtful; see the notes after them.", "values": {"magnetic_order": "ferrimagnetic", "kind_of_order_is_decided_in_this_method": true, "net_moment_μB_per_formula_unit": 0.0, "site_moments_μB": {"Cr": 2.27, "Ru": -1.45, "O1": -0.13, "O2": -0.08, "O3": -0.16}, "list_of_orders": [{"order": "the ground state's order (spins opposed in all of the Cr–Ru pairs at 2.91 Å and all at 3.52 Å)", "energy_meV_per_magnetic_atom": -152}, {"order": "spins opposed in all of the Cr–Ru pairs at 2.91 Å and half at 3.52 Å", "energy_meV_per_magnetic_atom": -117}, {"order": "spins opposed in none of the Cr–Ru pairs at 2.91 Å and all at 3.52 Å", "energy_meV_per_magnetic_atom": -106}, {"order": "spins opposed in none of the Cr–Ru pairs at 2.91 Å and half at 3.52 Å", "energy_meV_per_magnetic_atom": -77}, {"order": "parallel spins", "energy_meV_per_magnetic_atom": 0}]}, "structure": {"cell": {"a": 4.512, "c": 8.808}, "sites": [["Cr", "2a", 0, 0, 0], ["Ge", "2a", 0, 0, 0.3326], ["Ru", "2a", 0, 0, 0.6699], ["O", "4c", 0.191, 0.191, 0.4967], ["O", "4c", 0.1914, 0.1914, 0.1714], ["O", "4c", 0.203, 0.203, 0.833]], "relaxed_in": "r²SCAN+U (U = 1 eV on Cr)", "starting_structure": "a calculated one from the Alexandria database"}, "ground_state": {"method": "r²SCAN+U", "program": "dft", "energy_above_hull_meV_per_atom": 15}, "notes_on_the_results": {"notes": ["By their coarse meshes of k-points, the list's energies can be several meV off.", "Spins are opposed in all of the Cr–Ru pairs at 2.91 Å and in all at 3.52 Å.", "This is the lowest state found from 25 collinear starts. The list's distances and energies, per Cr or Ru atom, are from rougher runs with fewer k-points, on one structure close to the final one. With the two compared states relaxed and with the full k-points, this state lies 114 meV per Cr or Ru atom below parallel spins. The list leaves out further states, from −99 up.", "The electrons with a U may settle in several states, and this is the lowest that a search found in this cell.", "The crystal has moments on Ru, which has no U, and in our tests on such compounds so narrow a gap in r²SCAN+U was typically a seventh of HSE06's.", "The ground state leaves out spin–orbit coupling, which is strong on Ru, and can change or remove the moments, and with them the order and any gap."]}}